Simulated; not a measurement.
{"formula": "SrMoO3", "space_group": "P4/mmm", "property": "phonon spectrum", "method": {"name": "harmonic phonons by finite displacements in r²SCAN+U", "program": "Our DFT code for the forces and phonopy 4.13 for the interpolation, with our own scripts for the force constants and sums", "known_error": "In our tests of r²SCAN, 11 of 136 crystals with a measured structure had an imaginary mode, and in 7 crystals whose lowest mode was at 20i to 73i cm⁻¹, VASP's lay within 9 cm⁻¹ of it."}, "notes": ["Those differ slightly, which adds to the error of any difference between the runs, and can by itself fail a check.", "The force constants are from frozen waves at 6 distinct wavevectors, on a superlattice that is at least 7 Å across.", "The electrons are smeared by 0.15 eV, which weakens any anomaly that comes from the Fermi surface.", "The zone's boundary is listed only where a wave doubles the cell.", "r²SCAN can invent an imaginary mode in a magnetic metal: in our test it gave a stable ferromagnet (hcp Co) a large one, in two programs.", "The k-points can move a metal's low modes far: in our tests a denser mesh raised one by half in one metal, and made a large imaginary one real in another.", "The spectrum is that of this magnetic state, and weak moments that the real metal lacks could hide an instability.", "The dispersion's lines are in the reciprocal axes of the conventional cell, and run from Γ up to the wave that doubles the primitive cell. A point with * is interpolated, which is least sure for the lowest branches, and can make a real mode imaginary. On a superlattice under 10 Å across, a low mode with * can be off by half or more, as one was in our test of HfVGe.", "A negative frequency is an imaginary one.", "The remaining notes are on the crystal's structure and ground state.", "r²SCAN+U can choose the wrong magnetic order, or give one to a crystal that really has none.", "With a U, an order of the d orbitals can distort a crystal far more than it really does."], "caution": "Some of these results are doubtful; see the notes after them.", "structure": {"cell": {"a": 4.065, "c": 3.902}, "sites": [["Sr", "1a", 0, 0, 0], ["Mo", "1d", 0.5, 0.5, 0.5], ["O", "1c", 0.5, 0.5, 0], ["O", "2e", 0, 0.5, 0.5]], "relaxed_in": "r²SCAN+U (U = 2.7 eV on Mo)", "starting_structure": "a calculated one from the Materials Project"}, "values": {"has_imaginary_modes": null, "most_imaginary_frequency_cm-1": null, "most_imaginary_at": null, "highest_frequency_cm-1": null, "optical_frequencies_at_gamma_cm-1": null, "frequencies_at_zone_boundary_cm-1": null, "dispersion_cm-1": null, "density_of_states": null, "mean_frequency_cm-1": null, "zero_point_energy_meV_per_atom": null, "vibrational_entropy_J_per_K_mol_atoms": null, "isochoric_heat_capacity_J_per_K_mol_atoms": null}, "ground_state": {"method": "r²SCAN+U", "program": "our DFT code", "energy_above_hull_meV_per_atom": 30, "magnetic_order": "antiferromagnetic"}, "notes_on_the_results": {"notes": ["The imaginary modes weren't calculated again with more k-points, although too few can make one where the bands are steep.", "There are imaginary modes at 4 of the 6 wavevectors that were calculated. The lowest calculated mode is 1645i cm⁻¹ at A. It has 100% of its kinetic energy on O. O moves furthest. So the crystal, as calculated, would distort at 0 K. But the noise in the force constants is put at 0.70 eV/Å², far above the usual. With a Hubbard U that can mean that the slightest shifts rearrange the electrons, so that the forces aren't proportional to them. The size of that frequency then means little.", "The sums over the modes don't count as values, since they need every mode to be real. With every imaginary mode, which is 7.6% of all, taken as a real one of the same size, the sums over the zone give a mean frequency of 309 cm⁻¹, a zero-point energy of 57.4 meV per atom, and at 298 K an entropy of 24.6 and a heat capacity of 20.2 J/(K·mol of atoms).", "With a Hubbard U, so large an imaginary mode, beside unusually noisy force constants, probably means that the electrons' calculated state is itself unstable, or nearly so, to an order of charges or orbitals that its cell or symmetry leaves out. It then doesn't show that the real crystal distorts. So none of its frequencies counts as a value.", "It's calculated as a metal, without LO–TO splitting, so if the real crystal has a gap, the top of each band of modes may be too low.", "The forces are those of its calculated antiferromagnetic order at 0 K.", "Its d or f orbitals are ordered, and how its modes split depends on which of their states the search found.", "The remaining notes are on the crystal's structure and ground state.", "The crystal's relaxation began in space group Pm-3m with 5 atoms in the primitive cell, and didn't keep that symmetry.", "The crystal lies 30 meV per atom above another structure of this formula, one from the Materials Project in space group P-1.", "The crystal comes out as a metal with its U, which suits insulators: a U favours moments, and an order of charges or orbitals that would open a gap can be missed."]}, "run_times": {"this_property": ["Our DFT code, r²SCAN+U single point, 14 runs (spin-polarised): from 10 s (10 atoms, 720 k-points) to 63 s (20 atoms, 360 k-points) on 16 vCPUs (AMD EPYC), summing to 9.1 min.", "Our DFT code, r²SCAN+U single point, 7 runs (20 atoms, 360 k-points, spin-polarised): 1.9 to 8.3 min each on 16 vCPUs (AMD EPYC), summing to 29 min.", "phonopy, phonon spectrum and thermal properties from given force constants (5 atoms): 2 s on 4 vCPUs (AMD EPYC).", "phonopy, phonon density of states from given force constants (5 atoms): 2 s on 4 vCPUs (AMD EPYC).", "phonopy, phonon dispersion from given force constants (5 atoms): 2 s on 4 vCPUs (AMD EPYC).", "Together these used 10 vCPU-hours."]}}